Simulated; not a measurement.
{"formula": "ScTiIrO6", "space_group": "P-31c", "property": "band gap", "method": {"name": "HSE06, without phonons or spin–orbit coupling", "program": "dft", "known_error": "In our one test on a magnet of a 4d or 5d metal HSE06's gap was about 2 eV wider than the measured one, and in 44 magnetic insulators of 3d metals it missed by 0.7 eV on average."}, "notes": ["HSE06's band edges were sought on its k-mesh, at points where the ground state's bands lie at or near their edges, and where its own levels pointed to a narrower gap. So a place that symmetry doesn't fix is usually taken from those bands, and is only rough.", "HSE06 with spin–orbit coupling isn't set up here for magnets.", "Spin–orbit coupling, which is left out, may change this gap.", "An atomic sphere holds only a third to three quarters of a 4d or 5d ion's spin.", "Coordinates of k are in the reciprocal axes of the conventional cell.", "The remaining notes are on the crystal's structure and ground state.", "The magnetic orders were compared without spin–orbit coupling, which is strong on Ir, and can change which is lowest.", "r²SCAN can choose the wrong magnetic order, or give one to a crystal that really has none."], "caution": "Some of these results are doubtful; see the notes after them.", "structure": {"cell": {"a": 5.027, "c": 9.184}, "sites": [["Sc", "2b", 0, 0, 0], ["Ti", "2c", "1/3", "2/3", 0.25], ["Ir", "2d", "2/3", "1/3", 0.25], ["O", "12i", 0.0004, 0.3446, 0.1343]], "relaxed_in": "r²SCAN", "starting_structure": "a calculated one from the Alexandria database"}, "values": {"band_gap_eV": 1.12, "gap_type": "indirect", "valence_top_at": "near k = (0.5, −0.25, 0.44)", "conduction_bottom_at": "Γ", "least_direct_gap_eV": 1.17, "least_direct_gap_at": "near k = (0.43, −0.19, 0.49)", "band_gap_with_spin_orbit_eV": null, "sizes_of_the_largest_moments_within_atomic_spheres_μB": {"Ir": 0.88, "O": 0.13}}, "ground_state": {"method": "r²SCAN", "program": "dft", "energy_above_hull_meV_per_atom": 74, "band_gap_eV": 0.05, "band_gap_with_spin_orbit_eV": 0.0, "magnetic_order": "antiferromagnetic", "kind_of_order_is_decided_in_this_method": false}, "notes_on_the_results": {"notes": ["HSE06's state is the lower of two that were found with the d or f orbitals filled differently, by 18 meV per atom.", "HSE06 can hold up moments and open a false gap in a compound of a 4d or 5d metal that is really a metal, as many ruthenates and molybdates are.", "The remaining notes are on the crystal's structure and ground state.", "The magnetic order is undecided, since the lowest states are too close to rank with confidence.", "The Ir ions lie on a symmetry axis and, by a rough count from the net moment, may have their d level partly filled, and no run started from a Jahn–Teller distortion that alternates from ion to ion. So r²SCAN could have missed a gap that needs such a distortion, or an order of the orbitals or charges.", "By the formula's charges, its Ir has four 5d electrons, and in an octahedron spin–orbit coupling usually leaves such an ion with no moment (J = 0). So the real crystal may well have no moments on Ir, and no order of them. In our tests K₂OsBr₆ and Ba₂YIrO₆ kept their moments even with the coupling, though both are really non-magnetic (Warzanowski et al., doi:10.1103/PhysRevB.108.125120, 2023; and Hammerath et al., arXiv:1707.06027, 2017)."]}, "run_times": {"this_property": ["HSE06 single point with band energies (18 atoms, 48 k-points, bands at 7 k-points, spin-polarised): 3.5 min on 16 vCPUs (AMD EPYC).", "PBEsol+U single point, 6 runs (18 atoms, 18 k-points, spin-polarised): 13 to 87 s each on 4 vCPUs (AMD EPYC), summing to 5.1 min.", "PBEsol+U search for the lowest filling of the orbitals (18 atoms, 18 k-points, spin-polarised, light settings): 2.3 min on 4 vCPUs (AMD EPYC).", "PBEsol+U single point (18 atoms, 18 k-points, spin-polarised): 16 s on 4 vCPUs (AMD EPYC).", "HSE06 single point with band energies, 3 runs (18 atoms, 48 k-points, spin-polarised): from 2.9 min (bands at 21 k-points) to 4.1 min (bands at 7 k-points) on 16 vCPUs (AMD EPYC), summing to 10 min.", "Together these used 4.2 vCPU-hours."]}}